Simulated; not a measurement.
{"material": "amorphous Zr₀.₉Ga₀.₁O₁.₉₅ on 4H-SiC", "family": "amorphous insulators on GaN and silicon carbide", "design": {"channel": "4H-SiC", "host": "Zr", "guest": "Ga", "share": 0.1, "nitrogen": 0}, "what": "one periodic stack of amorphous Zr₀.₉Ga₀.₁O₁.₉₅ and 4H-SiC(0001), with two interfaces", "formula": "Ga4Zr31C120H24O80Si120", "method": "Quenched from the melt with the learned potential PET-MAD, and partly relaxed in r²SCAN with the channel's inner planes held. The barriers use this stack's line-up, HSE06 edges for the channel, and dielectric-dependent PBE0 edges for the vibrating glass. The channel is two mirrored halves, whose backs are capped with hydrogen and face each other across a gap.", "check_against_measurements": {"summary": "Barriers for holes were compared with 18 photoemission values from three groups, mostly of simple oxides on GaN. A change of insulator within one group's values was 0.63 eV off, against 1.03 eV for predicting no change, but among the metal oxides alone it was hardly better than predicting no change. Barriers for electrons failed the same check (1.6 eV off, no better than no change), and oxynitrides, the interface's own dipole and the other properties are unchecked.", "properties": {"barrier for holes": {"bar": "missed, with an error in a change of 0.63 eV, where 0.5 was allowed and predicting no change gives 1.03", "least_change_taken_as_resolved": "0.65 eV"}}, "failed": {"barrier for electrons": "an error in a change of 1.63 eV, against a bar of 0.50 and 1.60 for predicting no change"}}, "known_limit": "Against 12 measured cases on GaN and SiC, ten of this method's conduction edges were within about 0.8 eV, as often high as low. MgO's was about 3 eV too low, and that of an oxide of Al and Ti 1.5 eV too high. So a change in the barrier for electrons between insulators was no better than predicting none.", "caveats": ["By our own rule, a cell is partly crystallised if its cations' strongest Bragg peak is over half a perfect crystal's. Glassy ones have 0.15 to 0.4 of it, and some lie between.", "The hybrid's gaps of these glasses can miss those of real films by about 2 eV either way. Silica's is 9.9 eV against a measured 8.9 (Afanas'ev and Stesmans, 2000), and MgO's barriers on GaN are 2.3 eV for holes and 0.1 for electrons, against a measured 1.2 and 2.8 (Supardan and colleagues, 2019)."], "quench_ps": 13.8, "partly_crystallised": false, "strongest_bragg_peak_of_the_cations": 0.187, "barriers_ev": {"electrons": 0.438, "holes": 2.07}, "r2scan_gap_at_one_k_point_ev": 2.74, "largest_force_left_ev_angstrom": 0.092, "structure_from_learned_potential": {"lattice_angstrom": [[9.228, 5.328, 0.0], [-9.228, 5.328, 0.0], [0.0, 0.0, 45.769]], "sites_fractional": [["Si", 0.9968, 0.5016, 0.5999], ["Si", 0.1653, 0.8358, 0.5985], ["Si", 0.9987, 0.0019, 0.5995], ["Si", 0.169, 0.339, 0.6004], ["Si", 0.3328, 0.6707, 0.5981], ["Si", 0.336, 0.1687, 0.5999], ["Si", 0.4999, 0.5009, 0.5974], ["Si", 0.6682, 0.841, 0.5982], ["Si", 0.4995, 0.0019, 0.5988], ["Si", 0.667, 0.3368, 0.5992], ["Si", 0.8302, 0.6696, 0.5992], ["Si", 0.8355, 0.1729, 0.5983], ["C", 0.164, 0.6686, 0.5853], ["C", 0.3324, 0.0017, 0.5851], ["C", 0.1674, 0.1692, 0.587], ["C", 0.3338, 0.5027, 0.5849], ["C", 0.5008, 0.8367, 0.5848], ["C", 0.4996, 0.3341, 0.5847], ["C", 0.6658, 0.671, 0.5851], ["C", 0.8351, 0.0047, 0.5848], ["C", 0.6669, 0.1697, 0.5855], ["C", 0.8322, 0.5038, 0.5855], ["C", 0.9982, 0.8352, 0.5855], ["C", 0.0023, 0.338, 0.5854], ["Si", 0.1658, 0.6668, 0.544], ["Si", 0.3331, 0.0003, 0.5439], ["Si", 0.1668, 0.1672, 0.5446], ["Si", 0.333, 0.5001, 0.5438], ["Si", 0.5002, 0.8339, 0.5437], ["Si", 0.4997, 0.333, 0.5437], ["Si", 0.6665, 0.6674, 0.5437], ["Si", 0.8338, 0.0009, 0.5437], ["Si", 0.6666, 0.1672, 0.544], ["Si", 0.8332, 0.5007, 0.5441], ["Si", 0.9996, 0.8335, 0.544], ["Si", 0.0007, 0.3344, 0.5441], ["C", 0.1667, 0.5, 0.5301], ["C", 0.3333, 0.8333, 0.5301], ["C", 0.1667, 1.0, 0.5301], ["C", 0.3333, 0.3333, 0.5301], ["C", 0.5, 0.6667, 0.5301], ["C", 0.5, 0.1667, 0.5301], ["C", 0.6667, 0.5, 0.5301], ["C", 0.8333, 0.8333, 0.5301], ["C", 0.6667, 1.0, 0.5301], ["C", 0.8333, 0.3333, 0.5301], ["C", 0.0, 0.6667, 0.5301], ["C", 0.0, 0.1667, 0.5301], ["Si", 0.1667, 0.5, 0.4887], ["Si", 0.3333, 0.8333, 0.4887], ["Si", 0.1667, 1.0, 0.4887], ["Si", 0.3333, 0.3333, 0.4887], ["Si", 0.5, 0.6667, 0.4887], ["Si", 0.5, 0.1667, 0.4887], ["Si", 0.6667, 0.5, 0.4887], ["Si", 0.8333, 0.8333, 0.4887], ["Si", 0.6667, 1.0, 0.4887], ["Si", 0.8333, 0.3333, 0.4887], ["Si", 0.0, 0.6667, 0.4887], ["Si", 0.0, 0.1667, 0.4887], ["C", 0.1667, 0.6667, 0.4749], ["C", 0.3333, 0.0, 0.4749], ["C", 0.1667, 0.1667, 0.4749], ["C", 0.3333, 0.5, 0.4749], ["C", 0.5, 0.8333, 0.4749], ["C", 0.5, 0.3333, 0.4749], ["C", 0.6667, 0.6667, 0.4749], ["C", 0.8333, 0.0, 0.4749], ["C", 0.6667, 0.1667, 0.4749], ["C", 0.8333, 0.5, 0.4749], ["C", 0.0, 0.8333, 0.4749], ["C", 0.0, 0.3333, 0.4749], ["Si", 0.1667, 0.6667, 0.4337], ["Si", 0.3333, 0.0, 0.4337], ["Si", 0.1667, 0.1667, 0.4337], ["Si", 0.3333, 0.5, 0.4337], ["Si", 0.5, 0.8333, 0.4337], ["Si", 0.5, 0.3333, 0.4337], ["Si", 0.6667, 0.6667, 0.4337], ["Si", 0.8333, 0.0, 0.4337], ["Si", 0.6667, 0.1667, 0.4337], ["Si", 0.8333, 0.5, 0.4337], ["Si", 0.0, 0.8333, 0.4337], ["Si", 0.0, 0.3333, 0.4337], ["C", 1.0, 0.5, 0.4201], ["C", 0.1667, 0.8333, 0.4201], ["C", 0.0, 0.0, 0.4201], ["C", 0.1667, 0.3333, 0.4201], ["C", 0.3333, 0.6667, 0.4201], ["C", 0.3333, 0.1667, 0.4201], ["C", 0.5, 0.5, 0.4201], ["C", 0.6667, 0.8333, 0.4201], ["C", 0.5, 1.0, 0.4201], ["C", 0.6667, 0.3333, 0.4201], ["C", 0.8333, 0.6667, 0.4201], ["C", 0.8333, 0.1667, 0.4201], ["Si", 1.0, 0.5, 0.3787], ["Si", 0.1667, 0.8333, 0.3787], ["Si", 0.0, 0.0, 0.3787], ["Si", 0.1667, 0.3333, 0.3787], ["Si", 0.3333, 0.6667, 0.3787], ["Si", 0.3333, 0.1667, 0.3787], ["Si", 0.5, 0.5, 0.3787], ["Si", 0.6667, 0.8333, 0.3787], ["Si", 0.5, 1.0, 0.3787], ["Si", 0.6667, 0.3333, 0.3787], ["Si", 0.8333, 0.6667, 0.3787], ["Si", 0.8333, 0.1667, 0.3787], ["C", 0.1667, 0.6667, 0.3649], ["C", 0.3333, 0.0, 0.3649], ["C", 0.1667, 0.1667, 0.3649], ["C", 0.3333, 0.5, 0.3649], ["C", 0.5, 0.8333, 0.3649], ["C", 0.5, 0.3333, 0.3649], ["C", 0.6667, 0.6667, 0.3649], ["C", 0.8333, 0.0, 0.3649], ["C", 0.6667, 0.1667, 0.3649], ["C", 0.8333, 0.5, 0.3649], ["C", 0.0, 0.8333, 0.3649], ["C", 0.0, 0.3333, 0.3649], ["H", 0.1667, 0.6667, 0.3415], ["H", 0.3333, 0.0, 0.3415], ["H", 0.1667, 0.1667, 0.3415], ["H", 0.3333, 0.5, 0.3415], ["H", 0.5, 0.8333, 0.3415], ["H", 0.5, 0.3333, 0.3415], ["H", 0.6667, 0.6667, 0.3415], ["H", 0.8333, 0.0, 0.3415], ["H", 0.6667, 0.1667, 0.3415], ["H", 0.8333, 0.5, 0.3415], ["H", 0.0, 0.8333, 0.3415], ["H", 0.0, 0.3333, 0.3415], ["Si", 0.0051, 0.5049, 0.9979], ["Si", 0.1708, 0.8396, 0.9996], ["Si", 0.0012, 0.0026, 0.9993], ["Si", 0.1722, 0.34, 0.9988], ["Si", 0.3356, 0.6703, 0.0003], ["Si", 0.3368, 0.1732, 0.0004], ["Si", 0.5054, 0.507, 0.001], ["Si", 0.6692, 0.8337, 0.9995], ["Si", 0.5055, 0.0046, 0.002], ["Si", 0.6668, 0.3371, 0.0007], ["Si", 0.8353, 0.67, 0.999], ["Si", 0.8361, 0.1706, 0.9997], ["C", 0.1691, 0.6712, 0.013], ["C", 0.3372, 0.0056, 0.0137], ["C", 0.168, 0.1705, 0.0131], ["C", 0.3364, 0.5045, 0.0138], ["C", 0.5031, 0.8352, 0.0139], ["C", 0.5014, 0.3379, 0.0142], ["C", 0.671, 0.6709, 0.0142], ["C", 0.8346, 0.0022, 0.0127], ["C", 0.6709, 0.1717, 0.0146], ["C", 0.8372, 0.5036, 0.0125], ["C", 0.0023, 0.8364, 0.0132], ["C", 0.0039, 0.3376, 0.0125], ["Si", 0.1667, 0.6672, 0.0546], ["Si", 0.3336, 0.0009, 0.0551], ["Si", 0.1666, 0.1674, 0.0547], ["Si", 0.3335, 0.5006, 0.055], ["Si", 0.5006, 0.8332, 0.0551], ["Si", 0.5, 0.3339, 0.0553], ["Si", 0.6676, 0.6676, 0.0551], ["Si", 0.8335, 0.0002, 0.0546], ["Si", 0.6677, 0.1678, 0.0554], ["Si", 0.8345, 0.5008, 0.0544], ["Si", 0.0002, 0.8337, 0.0546], ["Si", 0.0008, 0.3342, 0.0544], ["C", 0.1667, 0.5, 0.0686], ["C", 0.3333, 0.8333, 0.0686], ["C", 0.1667, 1.0, 0.0686], ["C", 0.3333, 0.3333, 0.0686], ["C", 0.5, 0.6667, 0.0686], ["C", 0.5, 0.1667, 0.0686], ["C", 0.6667, 0.5, 0.0686], ["C", 0.8333, 0.8333, 0.0686], ["C", 0.6667, 1.0, 0.0686], ["C", 0.8333, 0.3333, 0.0686], ["C", 0.0, 0.6667, 0.0686], ["C", 0.0, 0.1667, 0.0686], ["Si", 0.1667, 0.5, 0.11], ["Si", 0.3333, 0.8333, 0.11], ["Si", 0.1667, 1.0, 0.11], ["Si", 0.3333, 0.3333, 0.11], ["Si", 0.5, 0.6667, 0.11], ["Si", 0.5, 0.1667, 0.11], ["Si", 0.6667, 0.5, 0.11], ["Si", 0.8333, 0.8333, 0.11], ["Si", 0.6667, 1.0, 0.11], ["Si", 0.8333, 0.3333, 0.11], ["Si", 0.0, 0.6667, 0.11], ["Si", 0.0, 0.1667, 0.11], ["C", 0.1667, 0.6667, 0.1238], ["C", 0.3333, 0.0, 0.1238], ["C", 0.1667, 0.1667, 0.1238], ["C", 0.3333, 0.5, 0.1238], ["C", 0.5, 0.8333, 0.1238], ["C", 0.5, 0.3333, 0.1238], ["C", 0.6667, 0.6667, 0.1238], ["C", 0.8333, 0.0, 0.1238], ["C", 0.6667, 0.1667, 0.1238], ["C", 0.8333, 0.5, 0.1238], ["C", 0.0, 0.8333, 0.1238], ["C", 0.0, 0.3333, 0.1238], ["Si", 0.1667, 0.6667, 0.165], ["Si", 0.3333, 0.0, 0.165], ["Si", 0.1667, 0.1667, 0.165], ["Si", 0.3333, 0.5, 0.165], ["Si", 0.5, 0.8333, 0.165], ["Si", 0.5, 0.3333, 0.165], ["Si", 0.6667, 0.6667, 0.165], ["Si", 0.8333, 0.0, 0.165], ["Si", 0.6667, 0.1667, 0.165], ["Si", 0.8333, 0.5, 0.165], ["Si", 0.0, 0.8333, 0.165], ["Si", 0.0, 0.3333, 0.165], ["C", 1.0, 0.5, 0.1787], ["C", 0.1667, 0.8333, 0.1787], ["C", 0.0, 0.0, 0.1787], ["C", 0.1667, 0.3333, 0.1787], ["C", 0.3333, 0.6667, 0.1787], ["C", 0.3333, 0.1667, 0.1787], ["C", 0.5, 0.5, 0.1787], ["C", 0.6667, 0.8333, 0.1787], ["C", 0.5, 1.0, 0.1787], ["C", 0.6667, 0.3333, 0.1787], ["C", 0.8333, 0.6667, 0.1787], ["C", 0.8333, 0.1667, 0.1787], ["Si", 1.0, 0.5, 0.22], ["Si", 0.1667, 0.8333, 0.22], ["Si", 0.0, 0.0, 0.22], ["Si", 0.1667, 0.3333, 0.22], ["Si", 0.3333, 0.6667, 0.22], ["Si", 0.3333, 0.1667, 0.22], ["Si", 0.5, 0.5, 0.22], ["Si", 0.6667, 0.8333, 0.22], ["Si", 0.5, 1.0, 0.22], ["Si", 0.6667, 0.3333, 0.22], ["Si", 0.8333, 0.6667, 0.22], ["Si", 0.8333, 0.1667, 0.22], ["C", 0.1667, 0.6667, 0.2338], ["C", 0.3333, 0.0, 0.2338], ["C", 0.1667, 0.1667, 0.2338], ["C", 0.3333, 0.5, 0.2338], ["C", 0.5, 0.8333, 0.2338], ["C", 0.5, 0.3333, 0.2338], ["C", 0.6667, 0.6667, 0.2338], ["C", 0.8333, 0.0, 0.2338], ["C", 0.6667, 0.1667, 0.2338], ["C", 0.8333, 0.5, 0.2338], ["C", 0.0, 0.8333, 0.2338], ["C", 0.0, 0.3333, 0.2338], ["H", 0.1667, 0.6667, 0.2572], ["H", 0.3333, 0.0, 0.2572], ["H", 0.1667, 0.1667, 0.2572], ["H", 0.3333, 0.5, 0.2572], ["H", 0.5, 0.8333, 0.2572], ["H", 0.5, 0.3333, 0.2572], ["H", 0.6667, 0.6667, 0.2572], ["H", 0.8333, 0.0, 0.2572], ["H", 0.6667, 0.1667, 0.2572], ["H", 0.8333, 0.5, 0.2572], ["H", 0.0, 0.8333, 0.2572], ["H", 0.0, 0.3333, 0.2572], ["O", 0.8765, 0.7784, 0.9009], ["O", 0.9481, 0.3302, 0.7679], ["O", 0.3212, 0.634, 0.732], ["O", 0.5524, 0.0296, 0.9129], ["O", 0.8305, 0.0679, 0.815], ["Zr", 0.1602, 0.6156, 0.8456], ["O", 0.5352, 0.4578, 0.7461], ["O", 0.4851, 0.8589, 0.8609], ["O", 0.8067, 0.3389, 0.6974], ["O", 0.2108, 0.8244, 0.8527], ["Zr", 0.4265, 0.5121, 0.7193], ["O", 0.1613, 0.9937, 0.6837], ["Zr", 0.8833, 0.2763, 0.8084], ["O", 0.4356, 0.614, 0.6795], ["O", 0.3312, 0.1802, 0.9638], ["O", 0.9694, 0.1015, 0.7009], ["O", 0.0236, 0.5141, 0.9622], ["O", 0.2906, 0.4928, 0.9106], ["Zr", 0.1559, 0.4726, 0.7598], ["O", 0.7156, 0.2055, 0.8479], ["O", 0.3735, 0.2209, 0.8039], ["O", 0.9204, 0.9837, 0.7625], ["O", 0.698, 0.0193, 0.6923], ["O", 0.8024, 0.3357, 0.9098], ["O", 0.5052, 0.0634, 0.809], ["Zr", 0.0834, 0.7361, 0.7769], ["O", 0.0783, 0.6169, 0.7424], ["Zr", 0.9921, 0.8204, 0.6649], ["O", 0.513, 0.5132, 0.9652], ["O", 0.3456, 0.3281, 0.6895], ["Zr", 0.3595, 0.3814, 0.9357], ["O", 0.6067, 0.7428, 0.7339], ["Zr", 0.4765, 0.7996, 0.7598], ["O", 0.3273, 0.8475, 0.6943], ["O", 0.8155, 0.834, 0.6846], ["O", 0.6604, 0.8218, 0.963], ["O", 0.2161, 0.3531, 0.735], ["O", 0.1808, 0.8605, 0.9639], ["Zr", 0.0101, 0.0303, 0.8037], ["O", 0.9853, 0.992, 0.6358], ["O", 0.6819, 0.439, 0.8567], ["O", 0.9044, 0.843, 0.8291], ["Zr", 0.65, 0.1627, 0.7143], ["O", 0.3843, 0.3731, 0.8556], ["Ga", 0.9467, 0.4753, 0.6737], ["Zr", 0.8462, 0.41, 0.8703], ["O", 0.2517, 0.1977, 0.9111], ["O", 0.5841, 0.762, 0.9088], ["O", 0.4868, 0.9935, 0.6341], ["O", 0.9401, 0.631, 0.8495], ["Zr", 0.3778, 0.9404, 0.8828], ["O", 0.1295, 0.5038, 0.6864], ["O", 0.6251, 0.5193, 0.6874], ["Zr", 0.4996, 0.8425, 0.9378], ["Zr", 0.7609, 0.6231, 0.8279], ["Zr", 0.679, 0.4394, 0.7678], ["O", 0.5531, 0.8193, 0.799], ["O", 0.9891, 0.4982, 0.6351], ["Zr", 0.6299, 0.6742, 0.6621], ["O", 0.1274, 0.2616, 0.8042], ["O", 0.7373, 0.3487, 0.802], ["O", 0.828, 0.1717, 0.9639], ["Ga", 0.2584, 0.5201, 0.6575], ["O", 0.1151, 0.0576, 0.8519], ["O", 0.2656, 0.106, 0.7412], ["O", 0.5487, 0.5053, 0.9091], ["O", 0.0064, 0.6662, 0.6868], ["O", 0.5102, 0.4986, 0.6336], ["O", 0.3541, 0.1712, 0.6359], ["O", 0.4969, 0.1597, 0.6873], ["O", 0.3444, 0.5452, 0.7826], ["Zr", 0.5173, 0.3356, 0.6634], ["O", 0.3208, 0.8646, 0.7646], ["Zr", 0.7123, 0.6882, 0.9298], ["O", 0.142, 0.9426, 0.7901], ["O", 0.5202, 0.007, 0.9664], ["Zr", 0.0282, 0.8455, 0.8673], ["Zr", 0.6106, 0.972, 0.8278], ["O", 0.8231, 0.6816, 0.6355], ["Zr", 0.4693, 0.597, 0.8763], ["O", 0.0662, 0.5506, 0.8897], ["Ga", 0.1861, 0.6767, 0.7076], ["Zr", 0.8451, 0.0383, 0.6623], ["Zr", 0.7852, 0.9409, 0.7287], ["Zr", 0.1632, 0.5653, 0.9283], ["O", 0.1795, 0.3521, 0.6361], ["O", 0.3139, 0.767, 0.9133], ["O", 0.6801, 0.8543, 0.6347], ["Zr", 0.3395, 0.4045, 0.8125], ["O", 0.3121, 0.5604, 0.8443], ["O", 0.8416, 0.1734, 0.6341], ["O", 0.6283, 0.6722, 0.849], ["O", 0.8587, 0.6348, 0.7819], ["O", 0.3383, 0.6771, 0.9639], ["O", 0.3306, 0.6749, 0.6332], ["Ga", 0.2785, 0.1889, 0.8713], ["Zr", 0.3649, 0.0731, 0.7738], ["O", 0.1939, 0.3582, 0.9631], ["O", 0.1291, 0.6112, 0.8007], ["Zr", 0.5535, 0.2625, 0.831], ["O", 0.1843, 0.93, 0.901], ["O", 0.9949, 0.4017, 0.8418], ["Zr", 0.3429, 0.9785, 0.6637], ["O", 0.0066, 0.0017, 0.9632], ["O", 0.6635, 0.3436, 0.6348], ["O", 0.6513, 0.3266, 0.9652], ["O", 0.5783, 0.2235, 0.751], ["O", 0.6465, 0.0037, 0.7464], ["Zr", 0.6893, 0.1998, 0.9402], ["O", 0.4234, 0.1376, 0.8664], ["Zr", 0.1669, 0.0106, 0.9398], ["O", 0.1604, 0.8467, 0.635], ["O", 0.5809, 0.4708, 0.8045], ["O", 0.8245, 0.6721, 0.9635], ["Zr", 0.1812, 0.1665, 0.7108]]}, "structure_after_r2scan": {"lattice_angstrom": [[9.228, 5.328, 0.0], [-9.228, 5.328, 0.0], [0.0, 0.0, 45.769]], "sites_fractional": [["Si", 0.9963, 0.4988, 0.5997], ["Si", 0.1643, 0.8323, 0.5981], ["Si", 0.9982, 0.999, 0.5994], ["Si", 0.1681, 0.336, 0.6001], ["Si", 0.3319, 0.6679, 0.5981], ["Si", 0.3348, 0.1652, 0.5996], ["Si", 0.499, 0.4976, 0.5972], ["Si", 0.6667, 0.8373, 0.5981], ["Si", 0.4987, 0.9988, 0.5986], ["Si", 0.6669, 0.334, 0.599], ["Si", 0.8296, 0.6663, 0.5988], ["Si", 0.8348, 0.1699, 0.5982], ["C", 0.1636, 0.6658, 0.5852], ["C", 0.3316, 0.9988, 0.585], ["C", 0.1667, 0.1667, 0.5869], ["C", 0.3333, 0.5005, 0.5849], ["C", 0.4998, 0.8339, 0.5847], ["C", 0.4991, 0.3315, 0.5847], ["C", 0.665, 0.6681, 0.5851], ["C", 0.8342, 0.0019, 0.5849], ["C", 0.6664, 0.1671, 0.5855], ["C", 0.8319, 0.5011, 0.5854], ["C", 0.9977, 0.8328, 0.5854], ["C", 0.0013, 0.3352, 0.5853], ["Si", 0.1657, 0.6662, 0.5439], ["Si", 0.3329, 0.9998, 0.5438], ["Si", 0.1666, 0.1666, 0.5445], ["Si", 0.333, 0.4998, 0.5438], ["Si", 0.5, 0.8334, 0.5437], ["Si", 0.4996, 0.3325, 0.5437], ["Si", 0.6663, 0.6669, 0.5437], ["Si", 0.8336, 0.0004, 0.5437], ["Si", 0.6666, 0.1667, 0.544], ["Si", 0.8331, 0.5002, 0.544], ["Si", 0.9995, 0.8331, 0.5439], ["Si", 0.0005, 0.3338, 0.5441], ["C", 0.1667, 0.5, 0.5301], ["C", 0.3333, 0.8333, 0.5301], ["C", 0.1667, 1.0, 0.5301], ["C", 0.3333, 0.3333, 0.5301], ["C", 0.5, 0.6667, 0.5301], ["C", 0.5, 0.1667, 0.5301], ["C", 0.6667, 0.5, 0.5301], ["C", 0.8333, 0.8333, 0.5301], ["C", 0.6667, 1.0, 0.5301], ["C", 0.8333, 0.3333, 0.5301], ["C", 0.0, 0.6667, 0.5301], ["C", 0.0, 0.1667, 0.5301], ["Si", 0.1667, 0.5, 0.4887], ["Si", 0.3333, 0.8333, 0.4887], ["Si", 0.1667, 1.0, 0.4887], ["Si", 0.3333, 0.3333, 0.4887], ["Si", 0.5, 0.6667, 0.4887], ["Si", 0.5, 0.1667, 0.4887], ["Si", 0.6667, 0.5, 0.4887], ["Si", 0.8333, 0.8333, 0.4887], ["Si", 0.6667, 1.0, 0.4887], ["Si", 0.8333, 0.3333, 0.4887], ["Si", 0.0, 0.6667, 0.4887], ["Si", 0.0, 0.1667, 0.4887], ["C", 0.1667, 0.6667, 0.4749], ["C", 0.3333, 0.0, 0.4749], ["C", 0.1667, 0.1667, 0.4749], ["C", 0.3333, 0.5, 0.4749], ["C", 0.5, 0.8333, 0.4749], ["C", 0.5, 0.3333, 0.4749], ["C", 0.6667, 0.6667, 0.4749], ["C", 0.8333, 0.0, 0.4749], ["C", 0.6667, 0.1667, 0.4749], ["C", 0.8333, 0.5, 0.4749], ["C", 0.0, 0.8333, 0.4749], ["C", 0.0, 0.3333, 0.4749], ["Si", 0.1667, 0.6667, 0.4337], ["Si", 0.3333, 0.0, 0.4337], ["Si", 0.1667, 0.1667, 0.4337], ["Si", 0.3333, 0.5, 0.4337], ["Si", 0.5, 0.8333, 0.4337], ["Si", 0.5, 0.3333, 0.4337], ["Si", 0.6667, 0.6667, 0.4337], ["Si", 0.8333, 0.0, 0.4337], ["Si", 0.6667, 0.1667, 0.4337], ["Si", 0.8333, 0.5, 0.4337], ["Si", 0.0, 0.8333, 0.4337], ["Si", 0.0, 0.3333, 0.4337], ["C", 1.0, 0.5, 0.4201], ["C", 0.1667, 0.8333, 0.4201], ["C", 0.0, 0.0, 0.4201], ["C", 0.1667, 0.3333, 0.4201], ["C", 0.3333, 0.6667, 0.4201], ["C", 0.3333, 0.1667, 0.4201], ["C", 0.5, 0.5, 0.4201], ["C", 0.6667, 0.8333, 0.4201], ["C", 0.5, 1.0, 0.4201], ["C", 0.6667, 0.3333, 0.4201], ["C", 0.8333, 0.6667, 0.4201], ["C", 0.8333, 0.1667, 0.4201], ["Si", 1.0, 0.5, 0.3787], ["Si", 0.1667, 0.8333, 0.3787], ["Si", 0.0, 0.0, 0.3787], ["Si", 0.1667, 0.3333, 0.3787], ["Si", 0.3333, 0.6667, 0.3787], ["Si", 0.3333, 0.1667, 0.3787], ["Si", 0.5, 0.5, 0.3787], ["Si", 0.6667, 0.8333, 0.3787], ["Si", 0.5, 1.0, 0.3787], ["Si", 0.6667, 0.3333, 0.3787], ["Si", 0.8333, 0.6667, 0.3787], ["Si", 0.8333, 0.1667, 0.3787], ["C", 0.1667, 0.6667, 0.3649], ["C", 0.3333, 0.0, 0.3649], ["C", 0.1667, 0.1667, 0.3649], ["C", 0.3333, 0.5, 0.3649], ["C", 0.5, 0.8333, 0.3649], ["C", 0.5, 0.3333, 0.3649], ["C", 0.6667, 0.6667, 0.3649], ["C", 0.8333, 0.0, 0.3649], ["C", 0.6667, 0.1667, 0.3649], ["C", 0.8333, 0.5, 0.3649], ["C", 0.0, 0.8333, 0.3649], ["C", 0.0, 0.3333, 0.3649], ["H", 0.1667, 0.6667, 0.3415], ["H", 0.3333, 0.0, 0.3415], ["H", 0.1667, 0.1667, 0.3415], ["H", 0.3333, 0.5, 0.3415], ["H", 0.5, 0.8333, 0.3415], ["H", 0.5, 0.3333, 0.3415], ["H", 0.6667, 0.6667, 0.3415], ["H", 0.8333, 0.0, 0.3415], ["H", 0.6667, 0.1667, 0.3415], ["H", 0.8333, 0.5, 0.3415], ["H", 0.0, 0.8333, 0.3415], ["H", 0.0, 0.3333, 0.3415], ["Si", 0.002, 0.4997, 0.9981], ["Si", 0.1686, 0.8343, 0.0003], ["Si", 0.9992, 0.9982, 0.9994], ["Si", 0.1694, 0.3354, 0.9988], ["Si", 0.3321, 0.6641, 0.0008], ["Si", 0.3333, 0.167, 0.0006], ["Si", 0.5031, 0.5021, 0.001], ["Si", 0.6668, 0.8291, 0.9996], ["Si", 0.5019, 0.9983, 0.0021], ["Si", 0.6641, 0.3316, 0.0003], ["Si", 0.8333, 0.6655, 0.9994], ["Si", 0.8333, 0.1656, 0.9998], ["C", 0.1664, 0.6663, 0.0133], ["C", 0.3352, 0.0011, 0.0139], ["C", 0.1657, 0.1667, 0.0131], ["C", 0.3343, 0.4996, 0.0139], ["C", 0.5005, 0.8302, 0.014], ["C", 0.4992, 0.3333, 0.014], ["C", 0.6687, 0.6666, 0.0142], ["C", 0.8327, 0.9982, 0.0127], ["C", 0.6679, 0.1668, 0.0144], ["C", 0.8343, 0.4986, 0.0124], ["C", 0.0003, 0.8324, 0.0134], ["C", 0.0014, 0.333, 0.0125], ["Si", 0.1661, 0.6663, 0.0548], ["Si", 0.3335, 0.0004, 0.0552], ["Si", 0.1662, 0.1668, 0.0547], ["Si", 0.3333, 0.4997, 0.055], ["Si", 0.5002, 0.8323, 0.0552], ["Si", 0.4997, 0.3331, 0.0552], ["Si", 0.6671, 0.6668, 0.0551], ["Si", 0.8331, 0.9994, 0.0546], ["Si", 0.6671, 0.167, 0.0553], ["Si", 0.8338, 0.4997, 0.0543], ["Si", 0.9997, 0.8329, 0.0547], ["Si", 0.0004, 0.3333, 0.0543], ["C", 0.1667, 0.5, 0.0686], ["C", 0.3333, 0.8333, 0.0686], ["C", 0.1667, 1.0, 0.0686], ["C", 0.3333, 0.3333, 0.0686], ["C", 0.5, 0.6667, 0.0686], ["C", 0.5, 0.1667, 0.0686], ["C", 0.6667, 0.5, 0.0686], ["C", 0.8333, 0.8333, 0.0686], ["C", 0.6667, 1.0, 0.0686], ["C", 0.8333, 0.3333, 0.0686], ["C", 0.0, 0.6667, 0.0686], ["C", 0.0, 0.1667, 0.0686], ["Si", 0.1667, 0.5, 0.11], ["Si", 0.3333, 0.8333, 0.11], ["Si", 0.1667, 1.0, 0.11], ["Si", 0.3333, 0.3333, 0.11], ["Si", 0.5, 0.6667, 0.11], ["Si", 0.5, 0.1667, 0.11], ["Si", 0.6667, 0.5, 0.11], ["Si", 0.8333, 0.8333, 0.11], ["Si", 0.6667, 1.0, 0.11], ["Si", 0.8333, 0.3333, 0.11], ["Si", 0.0, 0.6667, 0.11], ["Si", 0.0, 0.1667, 0.11], ["C", 0.1667, 0.6667, 0.1238], ["C", 0.3333, 0.0, 0.1238], ["C", 0.1667, 0.1667, 0.1238], ["C", 0.3333, 0.5, 0.1238], ["C", 0.5, 0.8333, 0.1238], ["C", 0.5, 0.3333, 0.1238], ["C", 0.6667, 0.6667, 0.1238], ["C", 0.8333, 0.0, 0.1238], ["C", 0.6667, 0.1667, 0.1238], ["C", 0.8333, 0.5, 0.1238], ["C", 0.0, 0.8333, 0.1238], ["C", 0.0, 0.3333, 0.1238], ["Si", 0.1667, 0.6667, 0.165], ["Si", 0.3333, 0.0, 0.165], ["Si", 0.1667, 0.1667, 0.165], ["Si", 0.3333, 0.5, 0.165], ["Si", 0.5, 0.8333, 0.165], ["Si", 0.5, 0.3333, 0.165], ["Si", 0.6667, 0.6667, 0.165], ["Si", 0.8333, 0.0, 0.165], ["Si", 0.6667, 0.1667, 0.165], ["Si", 0.8333, 0.5, 0.165], ["Si", 0.0, 0.8333, 0.165], ["Si", 0.0, 0.3333, 0.165], ["C", 1.0, 0.5, 0.1787], ["C", 0.1667, 0.8333, 0.1787], ["C", 0.0, 0.0, 0.1787], ["C", 0.1667, 0.3333, 0.1787], ["C", 0.3333, 0.6667, 0.1787], ["C", 0.3333, 0.1667, 0.1787], ["C", 0.5, 0.5, 0.1787], ["C", 0.6667, 0.8333, 0.1787], ["C", 0.5, 1.0, 0.1787], ["C", 0.6667, 0.3333, 0.1787], ["C", 0.8333, 0.6667, 0.1787], ["C", 0.8333, 0.1667, 0.1787], ["Si", 1.0, 0.5, 0.22], ["Si", 0.1667, 0.8333, 0.22], ["Si", 0.0, 0.0, 0.22], ["Si", 0.1667, 0.3333, 0.22], ["Si", 0.3333, 0.6667, 0.22], ["Si", 0.3333, 0.1667, 0.22], ["Si", 0.5, 0.5, 0.22], ["Si", 0.6667, 0.8333, 0.22], ["Si", 0.5, 1.0, 0.22], ["Si", 0.6667, 0.3333, 0.22], ["Si", 0.8333, 0.6667, 0.22], ["Si", 0.8333, 0.1667, 0.22], ["C", 0.1667, 0.6667, 0.2338], ["C", 0.3333, 0.0, 0.2338], ["C", 0.1667, 0.1667, 0.2338], ["C", 0.3333, 0.5, 0.2338], ["C", 0.5, 0.8333, 0.2338], ["C", 0.5, 0.3333, 0.2338], ["C", 0.6667, 0.6667, 0.2338], ["C", 0.8333, 0.0, 0.2338], ["C", 0.6667, 0.1667, 0.2338], ["C", 0.8333, 0.5, 0.2338], ["C", 0.0, 0.8333, 0.2338], ["C", 0.0, 0.3333, 0.2338], ["H", 0.1667, 0.6667, 0.2572], ["H", 0.3333, 0.0, 0.2572], ["H", 0.1667, 0.1667, 0.2572], ["H", 0.3333, 0.5, 0.2572], ["H", 0.5, 0.8333, 0.2572], ["H", 0.5, 0.3333, 0.2572], ["H", 0.6667, 0.6667, 0.2572], ["H", 0.8333, 0.0, 0.2572], ["H", 0.6667, 0.1667, 0.2572], ["H", 0.8333, 0.5, 0.2572], ["H", 0.0, 0.8333, 0.2572], ["H", 0.0, 0.3333, 0.2572], ["O", 0.8627, 0.7516, 0.9014], ["O", 0.9451, 0.2995, 0.7681], ["O", 0.3179, 0.6159, 0.7326], ["O", 0.5385, 0.0023, 0.9126], ["O", 0.812, 0.0259, 0.8146], ["Zr", 0.1493, 0.5808, 0.8459], ["O", 0.5322, 0.4437, 0.7454], ["O", 0.4641, 0.8168, 0.8605], ["O", 0.8019, 0.3287, 0.6972], ["O", 0.1938, 0.7868, 0.8542], ["Zr", 0.424, 0.4953, 0.7181], ["O", 0.1604, 0.9804, 0.683], ["Zr", 0.867, 0.2361, 0.8076], ["O", 0.4289, 0.6009, 0.6791], ["O", 0.3242, 0.1682, 0.964], ["O", 0.9651, 0.0872, 0.7006], ["O", 0.0179, 0.5044, 0.9624], ["O", 0.2862, 0.4665, 0.9105], ["Zr", 0.1487, 0.4488, 0.759], ["O", 0.7021, 0.1644, 0.8473], ["O", 0.3611, 0.1846, 0.8043], ["O", 0.9073, 0.9504, 0.7621], ["O", 0.6939, 0.0069, 0.6914], ["O", 0.7917, 0.302, 0.9092], ["O", 0.4889, 0.0239, 0.8085], ["Zr", 0.0683, 0.7048, 0.7771], ["O", 0.0689, 0.5919, 0.742], ["Zr", 0.9885, 0.8089, 0.6644], ["O", 0.5097, 0.505, 0.9651], ["O", 0.3436, 0.3116, 0.689], ["Zr", 0.3565, 0.36, 0.9365], ["O", 0.601, 0.7282, 0.7317], ["Zr", 0.4742, 0.791, 0.7572], ["O", 0.3237, 0.8323, 0.6942], ["O", 0.8132, 0.823, 0.6841], ["O", 0.6554, 0.813, 0.9632], ["O", 0.211, 0.336, 0.7331], ["O", 0.1796, 0.8524, 0.9647], ["Zr", 0.9911, 0.9896, 0.8042], ["O", 0.984, 0.9859, 0.6357], ["O", 0.6687, 0.3977, 0.8564], ["O", 0.8933, 0.8035, 0.8295], ["Zr", 0.6465, 0.1485, 0.7131], ["O", 0.3745, 0.339, 0.8564], ["Ga", 0.9422, 0.4645, 0.6732], ["Zr", 0.8358, 0.3719, 0.8699], ["O", 0.2479, 0.1756, 0.9113], ["O", 0.5689, 0.733, 0.9096], ["O", 0.4875, 0.9887, 0.6339], ["O", 0.9248, 0.5931, 0.8515], ["Zr", 0.3623, 0.9055, 0.8834], ["O", 0.1243, 0.4916, 0.6861], ["O", 0.619, 0.5091, 0.687], ["Zr", 0.4905, 0.8222, 0.9384], ["Zr", 0.7469, 0.5844, 0.8289], ["Zr", 0.6629, 0.4081, 0.7682], ["O", 0.5349, 0.7864, 0.7968], ["O", 0.9901, 0.4956, 0.6349], ["Zr", 0.625, 0.6652, 0.6619], ["O", 0.1104, 0.2128, 0.8067], ["O", 0.7216, 0.3068, 0.8009], ["O", 0.8216, 0.1627, 0.964], ["Ga", 0.2544, 0.5141, 0.6568], ["O", 0.0999, 0.0216, 0.8533], ["O", 0.2511, 0.0849, 0.7413], ["O", 0.542, 0.4792, 0.9096], ["O", 0.0018, 0.6551, 0.6868], ["O", 0.5088, 0.4924, 0.6334], ["O", 0.3525, 0.1636, 0.6356], ["O", 0.4944, 0.1468, 0.6862], ["O", 0.3173, 0.4951, 0.7842], ["Zr", 0.5148, 0.3247, 0.6626], ["O", 0.3088, 0.84, 0.7625], ["Zr", 0.7004, 0.6656, 0.9309], ["O", 0.1292, 0.9106, 0.7897], ["O", 0.5118, 0.9929, 0.9663], ["Zr", 0.0138, 0.8111, 0.8686], ["Zr", 0.5923, 0.932, 0.8275], ["O", 0.8215, 0.6752, 0.6352], ["Zr", 0.4582, 0.5679, 0.8769], ["O", 0.0584, 0.5088, 0.8895], ["Ga", 0.1818, 0.6619, 0.708], ["Zr", 0.8429, 0.0302, 0.6613], ["Zr", 0.7829, 0.9236, 0.7275], ["Zr", 0.155, 0.534, 0.9293], ["O", 0.1781, 0.3466, 0.6357], ["O", 0.3008, 0.7369, 0.9138], ["O", 0.6775, 0.8468, 0.6347], ["Zr", 0.3195, 0.3617, 0.8139], ["O", 0.2984, 0.5219, 0.8448], ["O", 0.8413, 0.1692, 0.6342], ["O", 0.6166, 0.6382, 0.8492], ["O", 0.8449, 0.5973, 0.7832], ["O", 0.3313, 0.6629, 0.9645], ["O", 0.3298, 0.6717, 0.6333], ["Ga", 0.2654, 0.1549, 0.8718], ["Zr", 0.3486, 0.0436, 0.7727], ["O", 0.1892, 0.3526, 0.9627], ["O", 0.122, 0.589, 0.8011], ["Zr", 0.5396, 0.2223, 0.8309], ["O", 0.1732, 0.9034, 0.9016], ["O", 0.9813, 0.3687, 0.8397], ["Zr", 0.3404, 0.9641, 0.6632], ["O", 0.0042, 0.9953, 0.9633], ["O", 0.665, 0.3391, 0.6346], ["O", 0.6472, 0.3163, 0.9647], ["O", 0.563, 0.1968, 0.7501], ["O", 0.6467, 0.9904, 0.7456], ["Zr", 0.6757, 0.179, 0.9408], ["O", 0.4082, 0.1014, 0.866], ["Zr", 0.1578, 0.992, 0.94], ["O", 0.1584, 0.8388, 0.6347], ["O", 0.5665, 0.4327, 0.805], ["O", 0.823, 0.6649, 0.9639], ["Zr", 0.1767, 0.1504, 0.7099]]}, "definitions": "The barrier for holes is the channel's valence edge less the insulator's, and that for electrons is the insulator's conduction edge less the channel's. By our own rule, the glass's valence edge passes over one filled level for every 20 anions, which in oxides usually puts it 0.2 to 0.7 eV under the highest, and with nitrogen can put it further. Its conduction edge passes over up to as many empty levels that are spread over fewer than ten atoms.", "run_times": ["r²SCAN and HSE06 on the channel's crystal (8 atoms): 8 s on 16 vCPUs (Intel Xeon).", "melt, quench and vibrations of the glass with PET-MAD, 6 runs (103 atoms): 2,707 to 3,228 s each on 4 vCPUs (AMD EPYC).", "r²SCAN relaxation of the glass in the DFT code, 6 runs (103 atoms): 132 to 308 s each on 16 vCPUs (AMD EPYC).", "levels of the glass in the DFT code, once with HSE06 and twice with dielectric-dependent PBE0, 6 runs (103 atoms): 269 to 403 s each on 16 vCPUs (AMD EPYC, Intel Xeon).", "melt and quench of the insulator on the channel with PET-MAD, 10 runs (283 atoms): 872 to 1,449 s each on 16 vCPUs (AMD EPYC, Intel Xeon).", "r²SCAN relaxation of the stack in the DFT code, 10 runs (379 atoms): 278 to 440 s each on 16 vCPUs (Intel Xeon)."]}